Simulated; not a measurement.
{"formula": "PbSnTe2", "space_group": "R3m", "property": "piezoelectric response", "method": {"name": "r²SCAN+rVV10, from the Berry phases and stresses of strained cells, the Born charges and the vibrations at Γ, at 0 K, with the response to a field in r²SCAN", "program": "dft", "known_error": "In our tests of r²SCAN on three crystals like wurtzite, d₃₃ was 2 to 20% from the measured one, and a soft crystal's coefficients, or those whose electrons' and atoms' parts largely cancel, can be much further off."}, "notes": ["The coefficients are the independent ones of one domain, in Voigt's notation, with x along a and y in the plane of a and b. e is for a held strain, and d for a free crystal.", "The remaining notes are on the crystal's structure and ground state.", "Without spin–orbit coupling, the gap in r²SCAN+rVV10 of a compound of Pb, Bi or Po can be far wider than the real one, as it is in PbTe and Bi₂Te₃.", "With spin–orbit coupling a gap in r²SCAN+rVV10 is usually too narrow, so it needn't be nearer the real one than the gap without."], "caution": "Some of these results are doubtful; see the notes after them.", "values": {"largest_longitudinal_e_C_per_m2": 2.77, "largest_longitudinal_d_pC_per_N": 80.2, "largest_shear_d_pC_per_N": 88.1, "size_of_hydrostatic_d_pC_per_N": 60.6, "largest_longitudinal_g_mV_m_per_N": 133, "largest_thickness_coupling_k2_percent": 33.3, "largest_shear_thickness_coupling_k2_percent": 18.9, "largest_clamped_film_e31f_C_per_m2": 1.12, "largest_harvesting_figure_GPa": 3.4, "e_C_per_m2": {"e15": -0.68, "e22": 0.5, "e31": -0.65, "e33": -2.77}, "d_pC_per_N": {"d15": -66.6, "d22": 26.9, "d31": 9.8, "d33": -80.2}, "elastic_constants_GPa": {"C11": 55.8, "C12": 23.4, "C13": 17.8, "C33": 38.8, "C44": 14.7, "C14": -5.5}}, "structure": {"cell": {"a": 4.42, "c": 24.235}, "sites": [["Pb", "3a", 0, 0, 0], ["Sn", "3a", 0, 0, 0.172], ["Te", "3a", 0, 0, 0.5937], ["Te", "3a", 0, 0, 0.7713]], "relaxed_in": "r²SCAN+rVV10", "starting_structure": "a calculated one from the Alexandria database"}, "ground_state": {"method": "r²SCAN+rVV10", "program": "dft", "energy_above_hull_meV_per_atom": 58, "magnetic_order": "none"}, "notes_on_the_results": {"notes": ["The longitudinal e is largest in size along c, at −2.77 C/m². Of that, −0.41 comes from the electrons with the atoms held, and −2.36 from the atoms' shifts.", "A plate's most nearly longitudinal thickness vibration has a coupling k² of up to 33.3%, with the plate's normal along c. Along it, the static permittivity with the cell held is 44.6, and the stiffness against stretching is 39 GPa. A shear thickness vibration's k² is up to 18.9%, with the normal along (x, y, z) = (0.00, 0.81, 0.59). Its motion is along (x, y, z) = (0.00, −0.54, 0.84), with an e of 1.01 C/m² in size and a stiffness at zero field of 12.7 GPa. The static permittivity along that normal is 39.4.", "In a film that its substrate holds in the plane, the transverse coefficient e₃₁,f, which is the charge on its faces for a stretch in the plane, is up to 1.12 C/m² in size, with the film's normal along (x, y, z) = (0.00, 1.00, 0.00). With that normal, e₃₁,f is −1.12 C/m² for a stretch along (x, y, z) = (1.00, 0.00, 0.00), against −0.25 for one across that. Of the −1.12, −1.04 comes from the electrons with the atoms held, and −0.08 from the atoms' shifts, to which the vibration at 46 cm⁻¹ (37% Sn, 34% Pb and 29% Te, by kinetic energy) gives −0.08. The harvesting figure e₃₁,f²/ε is up to 3.4 GPa, with the normal along (x, y, z) = (0.00, −1.00, 0.01), where the film's relative permittivity is 41.4.", "In size, the largest longitudinal d is 80.2 pC/N, along c. The largest voltage coefficient g of a plate with electrodes on its faces, which is d over the free crystal's permittivity, both along its normal, is 133 mV m/N, along c. The largest shear coefficient of any cut is 88.1 pC/N in size, with the field along (x, y, z) = (0.00, 0.85, 0.53), and the shear in a plane that contains the field. The hydrostatic coefficient, which is the polarisation that an equal pressure on all sides gives, is 60.6 pC/N in size. For a field along the polar axis, in whichever sense gives the larger result, the least of the three principal strain coefficients is −9.8 pC/N.", "Spin–orbit coupling closes the gap in r²SCAN+rVV10, so these values, which leave it out, may be far off.", "The remaining notes are on the crystal's structure and ground state.", "Another structure of this formula, one from the Materials Project in space group R-3m, lies 53 meV per atom below the crystal."]}, "run_times": {"this_property": ["r²SCAN+rVV10 finite-difference Γ-point phonons with their ground state (4 atoms, 196 k-points): 21 s on 16 vCPUs (AMD EPYC).", "r²SCAN DFPT permittivity and Born charges with their ground state (4 atoms, 196 k-points, 784-point k-mesh for the density and further k-points of its own for the field's response): 97 s on 4 vCPUs (AMD EPYC).", "r²SCAN+rVV10 single point with Berry-phase polarisation, 5 runs (4 atoms, 8×8×8 k-mesh): 56 to 92 s each on 4 vCPUs (AMD EPYC), summing to 6.8 min.", "Together these used 39 vCPU-minutes."]}}